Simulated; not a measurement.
{"formula": "Hf4IrPd", "space_group": "P4/mcc", "property": "electric field gradients and quadrupole couplings", "method": {"name": "r²SCAN", "program": "our DFT code", "known_error": "These runs use's own PAW data, which differ from the ground state's."}, "notes": ["The gradients are for atoms at rest. Vzz is the tensor's principal value of largest size. A coupling is the size of eQVzz/h, for the isotope's tabulated quadrupole moment Q (Stone, IAEA, INDC(NDS)-0833, 2021).", "Spin–orbit coupling is left out, which can move the gradients at and beside Hf and Ir. In our tests it moved some heavy elements' by next to nothing, and Bi's in Bi₂Se₃ by over half."], "caution": "Some of these results are doubtful; see the notes after them.", "values": {"sites": {"Hf": {"Vzz_1e21_V_per_m2": 19.2, "asymmetry": 0.75, "isotope": "177Hf", "quadrupole_coupling_size_MHz": 1567, "highest_NQR_line_MHz": 316}, "Ir": {"Vzz_1e21_V_per_m2": -18.4, "asymmetry": 0.0, "Vzz_axis": "along c (towards a neighbouring Ir)", "isotope": "191Ir", "quadrupole_coupling_size_MHz": 363, "highest_NQR_line_MHz": 181}, "Pd": {"Vzz_1e21_V_per_m2": -2.48, "asymmetry": 0.0, "isotope": "105Pd", "quadrupole_coupling_size_MHz": 39.6, "highest_NQR_line_MHz": 11.9}}}, "structure": {"cell": {"a": 6.514, "c": 5.565}, "sites": [["Hf", "8m", 0.1592, 0.3298, 0], ["Ir", "2a", 0, 0, 0.25], ["Pd", "2c", 0.5, 0.5, 0.25]], "relaxed_in": "r²SCAN", "starting_structure": "a guess, made by putting other elements into a known structure and scaling its cell"}, "ground_state": {"method": "r²SCAN", "program": "our DFT code", "energy_above_hull_meV_per_atom": 71, "magnetic_order": "none"}, "notes_on_the_results": {"notes": ["By Löwdin's projections in our DFT code, Ir's d orbitals hold 7.93 electrons, and dxy + dx²−y² − (dxz + dyz)/2 − dz² is +0.02, with z along the axis of Vzz. These counts move charge from anions to cations, so they compare only between sites with like neighbours, and to about 0.03 electron. A positive imbalance makes Vzz more positive, but uneven p orbitals, which aren't counted, often outweigh it.", "The gradient at Pd is what is left of large parts that cancel. In our repeats of gradients over 0.3 × 10²¹ V/m² that passed our other checks, our DFT code's and VASP's sizes differed by over a quarter at 3 of 36 sites of Pd.", "The gradient at Ir is less sure than the known error says.", "At Hf and Pd, a coarser mesh of k-points may change the gradient by up to a quarter, or by 0.04 × 10²¹ V/m² where it is small."]}, "run_times": {"this_property": ["Our DFT code, r²SCAN single point with electric field gradients (12 atoms, 784 k-points): 1.8 min on 4 vCPUs (Intel Xeon).", "Our DFT code, r²SCAN single point with electric field gradients on a coarser k-mesh as a check (12 atoms, 384 k-points): 41 s on 4 vCPUs (Intel Xeon).", "Our DFT code, r²SCAN single point (12 atoms, 384 k-points): 63 s on 4 vCPUs (Intel Xeon).", "Together these used 14 vCPU-minutes."]}}